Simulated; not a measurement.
{"formula": "Na2Cu2ZrS4", "space_group": "C2/m", "property": "self-trapping of a carrier as a small polaron", "of": {"carrier": "electron"}, "method": {"name": "r²SCAN supercell at one k-point, searched from several distortions in PBEsol, with the carrier's self-interaction avoided by taking its energy from an orbital of the distorted, neutral cell and its forces from a run with a twentieth of it, and corrected for the cell's size", "program": "VASP 6.6.1, with our DFT code for the permittivities, and pydefect 0.10.1 for the correction", "known_error": "In 34 cases in oxides and halides, of which only three were free holes, it agreed with measurement on whether a carrier traps itself."}, "notes": ["The remaining notes are on the crystal's structure and ground state.", "r²SCAN puts Cu's and Ag's filled d levels too high, so such a compound's gap is typically 0.6 to 1.1 eV too narrow, and can close."], "caution": "Some of these results are doubtful; see the notes after them.", "structure": {"cell": {"a": 13.676, "b": 3.728, "c": 7.068, "beta": 112.45}, "sites": [["Na", "4i", 0.138, 0, 0.5591], ["Cu", "4i", 0.32, 0, 0.0116], ["Zr", "2a", 0, 0, 0], ["S", "4i", 0.2045, 0, 0.2008], ["S", "4i", 0.4891, 0, 0.2469]], "relaxed_in": "r²SCAN", "starting_structure": "a calculated one from the Materials Project"}, "values": {"trapping_energy_eV": null}, "ground_state": {"method": "r²SCAN", "program": "our DFT code", "energy_above_hull_meV_per_atom": 1, "magnetic_order": "none"}, "notes_on_the_results": {"notes": ["The supercell has 54 atoms, and its images lie 9.5 Å apart. In that cell, at one mean-value k-point, away from Γ, VASP relaxed two starting distortions with PBEsol. In r²SCAN, at that k-point, the undistorted cell's lowest empty orbital is 80% on Zr, 11% on S and 10% on Cu, counting only what lies within spheres about the atoms, which would miss much of it if it is s-like. The electron's level is the energy of the lowest empty orbital of the distorted, neutral cell.", "Self-trapping energy: not settled, since from one starting structure its level reached the other band edge, which a semilocal gap puts too near, and the method can't follow it there."]}, "run_times": {"this_property": ["Our DFT code, r²SCAN single point (9 atoms, 60 k-points): 8 s on 4 vCPUs (Intel Xeon).", "Our DFT code, r²SCAN DFPT permittivity and Born charges with their ground state (9 atoms, 60 k-points): 48 s on 16 vCPUs (AMD EPYC).", "Our DFT code, r²SCAN DFPT Γ-point phonons with their ground state (9 atoms, 60 k-points): 7.0 min on 16 vCPUs (Intel Xeon)."]}}